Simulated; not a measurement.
{"formula": "Cs2NaZrCl6", "space_group": "Fm-3m", "property": "magnetic ground state among collinear orders", "method": {"name": "r²SCAN+rVV10", "program": "dft", "known_error": "On insulators without a U in our tests, it told rightly whether a magnet has a net moment or is an antiferromagnet in 124 of 135, missed measured ordered moments by 0.4 μB on average, and gave an order to 9 of 22 that really have none. Its competing phases and elements may have used any of our builds. Put on one zero, their energies agreed within 0.13 meV per atom in nine of ten, but about one magnetic run in fifty ended in another state."}, "notes": ["The moments are spins alone, and a site's is that within a sphere whose radius is about 0.4 of its atom's shortest bond.", "Without a U, the gap in r²SCAN+rVV10 of a compound with moments on an open d shell can be several times too narrow."], "caution": "Some of these results are doubtful; see the notes after them.", "structure": {"cell": {"a": 10.497}, "sites": [["Cs", "8c", 0.25, 0.25, 0.25], ["Na", "4a", 0, 0, 0], ["Zr", "4b", 0.5, 0.5, 0.5], ["Cl", "24e", 0.2577, 0, 0]], "relaxed_in": "r²SCAN+rVV10", "starting_structure": "a calculated one from the Alexandria database"}, "values": {"magnetic_order": "ferromagnetic", "kind_of_order_is_decided_in_this_method": false, "net_moment_μB_per_formula_unit": 1.0, "magnetisation_T": 0.04, "site_moments_μB": {"Zr": 0.55}, "list_of_orders_from_another_structure_or_filling": [{"order": "parallel spins", "energy_meV_per_magnetic_atom": 0}, {"order": "spins opposed in 1/3 of the Zr–Zr pairs at 7.36 Å", "energy_meV_per_magnetic_atom": 0.9}, {"order": "spins opposed in 2/3 of the Zr–Zr pairs at 7.36 Å", "energy_meV_per_magnetic_atom": 1.6}, {"order": "spins opposed in all of the Zr–Zr pairs at 7.36 Å", "energy_meV_per_magnetic_atom": 2.1}]}, "ground_state": {"method": "r²SCAN+rVV10", "program": "dft", "energy_above_hull_meV_per_atom": 16}, "notes_on_the_results": {"notes": ["By their coarse meshes of k-points, the list's energies can be several meV off.", "The runs in the list of orders had another structure, spin state or filling of the orbitals than the ground state, so their energies don't measure the coupling of its spins.", "The magnetic order is undecided, since the lowest states are too close to rank with confidence. One of them has opposed spins and no net moment, and the values are for another.", "This is the lowest state found from 12 collinear starts. The list's distances and energies, per Zr, are from rougher runs with fewer k-points, on one structure close to the final one. With the two compared states relaxed and with the full k-points, the best other state lies 0.9 meV per Zr higher. In the rougher runs, an opposed order at +2.1 meV per Zr has a gap in r²SCAN+rVV10 that is 0.09 eV wider than parallel spins'.", "Parallel spins gain 148 meV per Zr on leaving the crystal's symmetry, under which the electrons share a degenerate level's orbitals equally. That comes from filling some of those orbitals rather than others, together with the distortion, and mostly from the filling if the atoms hardly move.", "A distortion to a lower symmetry strains the crystal by up to 1.7% and shifts atoms by up to 0.04 Å, which is averaged out in the structure that is given."]}}